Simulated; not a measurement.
{"formula": "Ca3PdGa3Si2", "space_group": "P-62m", "property": "optical response and colour of a metal", "method": {"name": "r²SCAN", "program": "dft", "known_error": "In our tests on 21 metals, its reflectance near 633 nm missed the measured one by 4 percentage points in the median, but by 19 to 28 in copper, TiN and AuAl₂, and in an earlier test by 38 in VN."}, "notes": ["The spectrum is that of independent particles, without local fields or spin–orbit coupling. The free electrons' damping isn't calculated, but taken as 0.1 eV. The transitions between bands are smeared by 0.1 eV, and their lifetimes, which would smooth peaks and dips, are left out.", "A reflectance is a flat surface's at normal incidence, and the colour is that of its mirror reflection in daylight. They and ε are means over polarisations. The film is free-standing and has that mean ε, and the sunlight is AM1.5G. The sphere is far smaller than the wavelength, and a value for a range is a mean over photon energy. The dip is the lowest clear local minimum from 390 to 750 nm, and its place is only rough.", "The lowest plasmon is taken as the first energy at which ε₁ rises through zero with an ε₂ under 2, or under 5 if that zero is sharp. The strongest peak of energy loss can lie far higher. Over 8 eV ε₁ often grazes zero, so the plasmon can be many eV wide, and another zero could have counted. Its energy hasn't been tested against measurement."], "values": {"unscreened_plasma_energy_of_free_electrons_eV": 3.47, "least_unscreened_plasma_energy_over_polarisations_eV": 2.88, "polarisation_of_plasmon_and_onset": "across c", "lowest_plasmon_eV": 13.68, "interband_onset_eV": null, "reflectance_percent": {"450 nm": 54, "550 nm": 58, "633 nm": 54, "650 nm": 53}, "permittivity_at_633_nm": {"ε1": 6.1, "ε2": 26}, "dip_in_reflectance": {"wavelength_nm": 700, "reflectance_percent": 51}, "interband_ε2": {"0.5 eV": 16, "0.75 eV": 16, "1 eV": 21, "1.25 eV": 32, "1.5 eV": 30, "2 eV": 26, "3 eV": 13, "5 eV": 6.8}, "colour_CIELAB": {"L*": 80, "a*": -4, "b*": 3, "C*": 5}, "sunlight_absorbed_by_an_opaque_piece_percent": 45, "daylight_through_a_10_nm_film_percent": 18, "width_of_hyperbolic_range_eV": 0.0, "absorption_of_a_small_sphere_in_water_um2_per_um3": {"400 to 700 nm": 16, "700 to 1350 nm": 4.4}, "mean_interband_ε2_from_800_to_2500_nm": 23}, "structure": {"cell": {"a": 6.856, "c": 4.38}, "sites": [["Ca", "3f", 0.4225, 0, 0], ["Pd", "1a", 0, 0, 0], ["Ga", "3g", 0.7609, 0, 0.5], ["Si", "2d", "1/3", "2/3", 0.5]], "relaxed_in": "r²SCAN", "starting_structure": "a calculated one from the Alexandria database"}, "ground_state": {"method": "r²SCAN", "program": "dft", "energy_above_hull_meV_per_atom": 81, "magnetic_order": "none"}, "notes_on_the_results": {"notes": ["The free electrons' plasma energy is 3.47 eV (3.7 across c and 2.9 along c). The plasmon is given for light polarised across c, where the crystal conducts best. That polarisation's ε₁ first rises through zero at 0.64 eV, but with an ε₂ of 12 that is too damped to count as a plasmon. The lowest zero that is sharp, or has little loss, is the plasmon at 13.68 eV.", "Up to 8 eV, the mean ε₂ of the transitions between bands has local peaks of 31 at 1.3 eV, 26 at 2.0 eV and 11 at 4.5 eV. For light polarised across c, the ε₂ of the transitions between bands is already over 1 at 0.3 eV, the lowest energy that is looked at, so no onset is given. A clear window, in which it stays under 1 just above the plasmon, is looked for only where the plasmon lies under 5 eV.", "At 633 nm, depending on the polarisation, it reflects 57% across c and 49% along c, a contrast of 8 points.", "The absorption of a small sphere of it in water has no strong, clear peak between 0.5 and 5 eV, but rises to 78 μm² per μm³ by 5 eV. The sphere's plasmon needs ε₁ near −3.5 and a small ε₂.", "From 3.15 eV to 4.67 eV, ε₁ is negative for one polarisation and positive for another, and that is the widest of several such stretches. But to count as hyperbolic it has to be larger in size than ε₂ in both, and no such range is 0.05 eV wide. Within that stretch it comes nearest at 3.85 eV, where ε is −6.0 + 7.9i across c and 4.5 + 6.0i along c."]}, "run_times": {"this_property": ["r²SCAN single point with independent-particle optics (9 atoms, 490 k-points, 120 bands, k·p interpolation between the k-points): 85 s on 4 vCPUs (AMD EPYC)."]}}